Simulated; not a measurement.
{"formula": "YTa3O9", "space_group": "P2_1/m", "property": "large polarons", "method": {"name": "r²SCAN, by Fröhlich's model and Feynman's solution of it, from the band masses, the Born charges and the vibrations at Γ", "program": "dft", "known_error": "In our tests on six simple semiconductors and halides, the electrons' coupling lay within 20% of the value that follows from measurements in five (listed by Devreese, arXiv:cond-mat/0004497) and was half of it in CuCl (whose measured phonon we took from memory), and holes, edges of d or f bands and compounds of Pb, Bi or Po weren't tested."}, "notes": ["The values leave out spin–orbit coupling.", "The remaining notes are on the crystal's structure and ground state.", "In a wide-gap oxide of Ti, V, Nb, Ta, Mo or W, the gap in r²SCAN is typically 0 to 15% below the measured edge of absorption, by our tests."], "caution": "The crystal's structure or ground state is in some doubt; see the notes after the results.", "values": {"electron_frohlich_coupling": null, "electron_polaron_binding_meV": null, "electron_polaron_mass_m_e": null, "hole_frohlich_coupling": null, "hole_polaron_binding_meV": null, "hole_polaron_mass_m_e": null, "mean_longitudinal_polar_phonon_meV": null}, "structure": {"cell": {"a": 5.261, "b": 7.449, "c": 8.221, "beta": 92.45}, "sites": [["Y", "2e", 0.034, 0.25, 0.4351], ["Ta", "2a", 0, 0, 0], ["Ta", "4f", 0.4724, 0.0076, 0.6978], ["O", "2e", 0.0994, 0.25, 0.979], ["O", "2e", 0.3357, 0.25, 0.6546], ["O", "2e", 0.4232, 0.25, 0.3126], ["O", "4f", 0.148, 0.5641, 0.7844], ["O", "4f", 0.2589, 0.5428, 0.467], ["O", "4f", 0.3254, 0.556, 0.1196]], "relaxed_in": "r²SCAN", "starting_structure": "a calculated one from the Materials Project"}, "ground_state": {"method": "r²SCAN", "program": "dft", "energy_above_hull_meV_per_atom": 1, "magnetic_order": "none"}, "notes_on_the_results": {"notes": ["A vibration at Γ is imaginary, at 38i cm⁻¹, so the crystal would distort. That vibration's kinetic energy is 93% Ta. The model can't be solved with that vibration. ε∞, which doesn't depend on the vibrations, is 4.85.", "The remaining notes are on the crystal's structure and ground state.", "Learned potentials relaxed some other structures of this formula and put them higher, and DFT didn't calculate them, so one may still be lower."]}, "run_times": {"this_property": ["r²SCAN DFPT Γ-point phonons, permittivity and Born charges with their ground state (26 atoms, 36 k-points, 36-point k-mesh for the density and further k-points of its own for the field's response): 71 s on 16 vCPUs (AMD EPYC).", "r²SCAN DFPT Γ-point phonons with their ground state (26 atoms, 112 k-points): 2.3 min on 16 vCPUs (AMD EPYC).", "r²SCAN single point with band energies, 7 runs (26 atoms, 36 k-points): from 7 s (bands at 24 k-points) to 16 s (bands at 105 k-points) on 16 vCPUs (AMD EPYC), summing to 74 s.", "r²SCAN single point with band energies (26 atoms, 36 k-points, bands at 6 k-points): 46 s on 4 vCPUs (Intel Xeon).", "Together these used 79 vCPU-minutes."]}}